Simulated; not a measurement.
{"formula": "ScTiRuIr", "space_group": "F-43m", "property": "plasma frequency and Fermi velocity", "method": {"name": "r²SCAN", "program": "The DFT code and BoltzTraP2 26.3.1", "known_error": "In our tests on 28 metals, its plasma frequencies missed the measured ones by 13% in the median and were mostly too high, most of all in the magnets Fe and FeSn, at 1.7 and 2.6 times the measured."}, "notes": ["BoltzTraP2 interpolated the bands from 1771 irreducible k-points. The sums over the Fermi surface are at 300 K, without spin–orbit coupling. The plasma frequency is Drude's, unscreened. All electrons are taken to have one mean free path λ, which isn't calculated. Correlations that make electrons heavier are left out."], "structure": {"cell": {"a": 6.273}, "sites": [["Sc", "4a", 0, 0, 0], ["Ti", "4b", 0.5, 0.5, 0.5], ["Ru", "4c", 0.25, 0.25, 0.25], ["Ir", "4d", 0.75, 0.75, 0.75]], "relaxed_in": "r²SCAN", "starting_structure": "a calculated one from the Alexandria database"}, "values": {"plasma_frequency_eV": 2.1, "rms_fermi_velocity_1e5_m_per_s": 5.09, "resistivity_times_mean_free_path_1e-16_ohm_m2": 60.5}, "ground_state": {"method": "r²SCAN", "program": "dft", "energy_above_hull_meV_per_atom": 48, "magnetic_order": "none"}, "notes_on_the_results": {"notes": ["On their own k-mesh, these sums have 0.10 states per eV and atom at the Fermi level."]}, "run_times": {"this_property": ["r²SCAN single point with band energies, 8 runs (4 atoms, 9×9×9 k-mesh): from 7 s (bands at 56 k-points) to 17 s (bands at 320 k-points) on 4 vCPUs (AMD EPYC), summing to 1.8 min.", "r²SCAN single point with band energies (4 atoms, 9×9×9 k-mesh, bands at 1,771 k-points): 13 s on 16 vCPUs (AMD EPYC).", "BoltzTraP2, band interpolation and Boltzmann transport, 5 runs (4 atoms, 4 bands): from 6 s (56 irreducible k-points) to 65 s (1,771 irreducible k-points) on 4 vCPUs (AMD EPYC), summing to 1.9 min.", "Together these used 18 vCPU-minutes."]}}